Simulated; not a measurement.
{"series": "Core-level shifts of the host's atoms around a guest on a site of As next to As on a site of Ga in zinc-blende GaAs", "what_changes": "the guest and the charge, and with them at times the shape or the kind of site", "about": "These values are gathered from the members' own records, and the series may have further members that aren't given here. A pair of members is compared in the methods that have both. The methods disagree on it if two put it in opposite orders, each by more than any stated margin, and it's otherwise too close to tell if one is within that margin. Signs are counted likewise. A percentage is null where the mean size is within the margin. Agreement between methods doesn't show that they're right.", "quantities": [{"quantity": "the As 3d shift of any As that is bonded to H, or else of the defect's own As, or else of the one whose bonds it changes most, or if our count of bonds finds none, of the one within 5.5 Å that has the largest initial-state shift, against its own site in the perfect crystal (or, if it's on none, the mean of the sites), in eV", "methods_and_checks": ["Each is a ΔSCF shift in VASP, with a whole core hole, on r²SCAN's structure in a cell of 216 sites, and is positive for a higher binding energy. A small v is a vacancy. This method missed its lab check: r²SCAN's shifts of hosts' atoms were a mean 56% off those measured for the same bonds at surfaces, at interfaces and in films, mostly too large at charged defects and too small at neutral ones, and its shifts of guests were 89% off. That of Si–H in silicon had the wrong sign, and no metal's line was checked. This PAW file for As freezes the shallow 3d shell that holds the hole, which can put its shifts off, above all beside O or F. With one k-point, atoms that should be alike beside a deep defect in silicon can differ in their places and shifts, and the most shifted of them is the one given. This host's narrow gap probably gives it the same error."], "members": [{"member": "As_Ga–C_As(+1)", "note": "The As is part of the defect itself, on no site of As's own or sharing one, and has 1 C at 2.01 Å and 3 As at 2.53 Å. With the hole the lowest empty level lies only 0.04 eV in r²SCAN above the highest filled one, at this k-point, and the far atoms feel only part of the charge that they do of a hole in the perfect crystal (74% in r²SCAN). So some charge may have fallen towards that hole, or another final state may lie close by, and this shift is less sure.", "r²SCAN": 2.23, "HSE06": 2.31}, {"member": "As_Ga–C_As(-1)", "note": "The As is part of the defect itself, on no site of As's own or sharing one, and has 1 C at 2.05 Å and 3 As at 2.64 to 2.72 Å. Another As's initial-state shift in r²SCAN is the other way, -0.30 eV against this one's +0.70. With the hole the far atoms feel only part of the charge that they do of a hole in the perfect crystal (60% in PBEsol). So some charge may have fallen towards that hole, or another final state may lie close by, and this shift is less sure.", "HSE06": 0.61}, {"member": "As_Ga–N_As(0)", "note": "The As is part of the defect itself, on no site of As's own or sharing one, and has 3 As at 2.49 Å and 1 N at 3.00 Å. With the hole the far atoms feel only part of the charge that they do of a hole in the perfect crystal (70% in PBEsol). So some charge may have fallen towards that hole, or another final state may lie close by, and this shift is less sure.", "r²SCAN": 1.01, "HSE06": 1.05, "PBEsol": 0.87}, {"member": "As_Ga–O_As(+1)", "note": "The As is part of the defect itself, on no site of As's own or sharing one, and has 3 As at 2.48 Å and 1 O at 3.11 Å. With the hole the far atoms feel only part of the charge that they do of a hole in the perfect crystal (72% in PBEsol). So some charge may have fallen towards that hole, or another final state may lie close by, and this shift is less sure.", "r²SCAN": 1.27, "HSE06": 1.29, "PBEsol": 1.13}, {"member": "As_Ga–O_As(-1)", "note": "The As is part of the defect itself, on no site of As's own or sharing one, and has 3 As at 2.50 to 3.03 Å, 1 Ga at 2.67 Å and 1 O at 2.75 Å. Another As's initial-state shift in r²SCAN is the other way, -0.78 eV against this one's +0.32. With the hole the far atoms feel only part of the charge that they do of a hole in the perfect crystal (69% in PBEsol). So some charge may have fallen towards that hole, or another final state may lie close by, and this shift is less sure.", "r²SCAN": 0.13, "HSE06": 0.15, "PBEsol": 0.11}, {"member": "As_Ga–S_As(+1)", "note": "The As is part of the defect itself, on no site of As's own or sharing one, and has 3 As at 2.48 to 2.49 Å and 1 S at 3.05 Å. With the hole the far atoms feel only part of the charge that they do of a hole in the perfect crystal (74% in PBEsol). So some charge may have fallen towards that hole, or another final state may lie close by, and this shift is less sure.", "r²SCAN": 1.15, "HSE06": 1.18, "PBEsol": 1.01}, {"member": "As_Ga–Se_As(+1)", "note": "The As is part of the defect itself, on no site of As's own or sharing one, and has 3 As at 2.49 Å and 1 Se at 3.02 Å.", "r²SCAN": 1.11, "HSE06": 1.16, "PBEsol": 0.98}, {"member": "As_Ga–Te_As(+1)", "note": "The As is part of the defect itself, on no site of As's own or sharing one, and has 3 As at 2.46 Å and 3 Ga at 3.08 Å.", "r²SCAN": 1.09, "HSE06": 1.13, "PBEsol": 0.98}]}, {"quantity": "the Ga 2p shift of the defect's own Ga, or else of the one whose bonds it changes most, or if our count of bonds finds none, of the one within 5.5 Å that has the largest initial-state shift, against its own site in the perfect crystal (or, if it's on none, the mean of the sites), in eV", "methods_and_checks": ["Each is a ΔSCF shift in VASP, with a whole core hole, on r²SCAN's structure in a cell of 216 sites, and is positive for a higher binding energy. A small v is a vacancy. This method missed its lab check: r²SCAN's shifts of hosts' atoms were a mean 56% off those measured for the same bonds at surfaces, at interfaces and in films, mostly too large at charged defects and too small at neutral ones, and its shifts of guests were 89% off. That of Si–H in silicon had the wrong sign, and no metal's line was checked. With one k-point, atoms that should be alike beside a deep defect in silicon can differ in their places and shifts, and the most shifted of them is the one given. This host's narrow gap probably gives it the same error."], "members": [{"member": "As_Ga–C_As(+1)", "note": "The Ga is on or near a site of its own, 2.1 Å from the nearest part of the defect, and has 1 C at 2.12 Å and 3 As at 2.50 to 2.52 Å.", "r²SCAN": 0.26, "HSE06": 0.27, "PBEsol": 0.24}, {"member": "As_Ga–C_As(-1)", "note": "The Ga is on or near a site of its own, 2.0 Å from the nearest part of the defect, and has 1 C at 2.05 Å and 3 As at 2.49 to 2.52 Å.", "r²SCAN": -0.32, "HSE06": -0.32, "PBEsol": -0.3}, {"member": "As_Ga–N_As(0)", "note": "The Ga is on or near a site of its own, 1.9 Å from the nearest part of the defect, and has 1 N at 1.93 Å and 3 As at 2.46 to 2.53 Å.", "r²SCAN": -0.11, "HSE06": -0.11, "PBEsol": -0.09}, {"member": "As_Ga–O_As(+1)", "note": "The Ga is on or near a site of its own, 2.0 Å from the nearest part of the defect, and has 1 O at 2.00 Å and 3 As at 2.44 to 2.51 Å.", "r²SCAN": 0.57, "HSE06": 0.6, "PBEsol": 0.5}, {"member": "As_Ga–O_As(-1)", "note": "The Ga is on or near a site of its own, 1.9 Å from the nearest part of the defect, and has 1 O at 1.89 Å and 3 As at 2.44 to 2.56 Å. r²SCAN gives the Ga with one O at GaAs's neutral interstitial O a 2p shift of −0.21 eV, but the 3d shifts measured at oxidised GaAs have the other sign, at +0.45 and +1.0 eV (Landgren 1984, 10.1116/1.582823). That isn't in the lab check's score, as the number of O on those Ga is unsure.", "r²SCAN": -0.15, "HSE06": -0.14, "PBEsol": -0.17}, {"member": "As_Ga–S_As(+1)", "note": "The Ga is on or near a site of its own, 2.4 Å from the nearest part of the defect, and has 1 S at 2.36 Å and 3 As at 2.42 to 2.46 Å.", "r²SCAN": 0.45, "HSE06": 0.45, "PBEsol": 0.41}, {"member": "As_Ga–Se_As(+1)", "note": "The Ga is on or near a site of its own, 2.5 Å from the nearest part of the defect, and has 3 As at 2.42 to 2.45 Å and 1 Se at 2.46 Å.", "r²SCAN": 0.41, "HSE06": 0.41, "PBEsol": 0.38}, {"member": "As_Ga–Te_As(+1)", "note": "The Ga is on or near a site of its own, 2.6 Å from the nearest part of the defect, and has 3 As at 2.43 to 2.44 Å and 1 Te at 2.64 Å.", "r²SCAN": 0.3, "HSE06": 0.3, "PBEsol": 0.27}], "agreement": {"margin": 0.1, "all methods": {"on_each_member's_sign": {"agree": 7, "disagree": 0, "too_close_to_tell": 1}, "on_each_pair's_order": {"agree": 24, "disagree": 0, "too_close_to_tell": 4}}, "HSE06 against r²SCAN": {"on_each_member's_sign": {"agree": 8, "disagree": 0}, "on_each_pair's_order": {"agree": 25, "disagree": 0, "too_close_to_tell": 3}, "mean_difference": 0.00625, "mean_absolute_difference_as_percent_of_the_mean_size": 1.9, "mean_absolute_difference_in_changes_between_members_as_percent_of_their_mean_size": 2.7}, "PBEsol against r²SCAN": {"on_each_member's_sign": {"agree": 7, "disagree": 0, "too_close_to_tell": 1}, "on_each_pair's_order": {"agree": 24, "disagree": 0, "too_close_to_tell": 4}, "mean_difference": -0.0212, "mean_absolute_difference_as_percent_of_the_mean_size": 9.7, "mean_absolute_difference_in_changes_between_members_as_percent_of_their_mean_size": 9.0}}}]}